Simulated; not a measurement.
{"formula": "C15H20Cl2N2Ru", "space_group": "P-1", "property": "band gap", "method": {"name": "HSE06, without phonons or spin–orbit coupling, but for the values that name the coupling", "program": "dft", "known_error": ""}, "notes": ["If this gap lies between the filled and the empty d levels of Ru, excitations within that shell can absorb light far below it.", "Coordinates of k are in the reciprocal axes of the conventional cell."], "values": {"band_gap_eV": 3.59, "gap_type": "indirect", "valence_top_at": "zone-boundary point k = (0.5, 0.5, 0)", "conduction_bottom_at": "zone-boundary point k = (0, 0.5, 0)", "least_direct_gap_eV": 3.63, "least_direct_gap_at": "zone-boundary point k = (0, 0.5, 0)", "band_gap_with_spin_orbit_eV": 3.58}, "structure": {"cell": {"a": 8.268, "b": 8.56, "c": 10.693, "alpha": 76.64, "beta": 87.49, "gamma": 84.48}, "sites": [["N", "2i", 0.1843, 0.0919, 0.2009], ["N", "2i", 0.1872, 0.9731, 0.045], ["H", "2i", 0.0908, 0.0837, 0.3864], ["H", "2i", 0.1007, 0.5706, 0.6066], ["H", "2i", 0.1408, 0.9128, 0.8753], ["H", "2i", 0.1432, 0.7517, 0.0144], ["H", "2i", 0.1438, 0.8671, 0.5603], ["H", "2i", 0.1826, 0.3362, 0.0921], ["H", "2i", 0.1863, 0.1823, 0.8884], ["H", "2i", 0.1966, 0.2532, 0.3154], ["H", "2i", 0.1849, 0.5691, 0.8985], ["H", "2i", 0.2543, 0.3981, 0.4793], ["H", "2i", 0.3321, 0.4702, 0.8149], ["H", "2i", 0.3435, 0.7719, 0.747], ["H", "2i", 0.3609, 0.0739, 0.4832], ["H", "2i", 0.3664, 0.4794, 0.9751], ["H", "2i", 0.4406, 0.7463, 0.0245], ["H", "2i", 0.4435, 0.9192, 0.8981], ["H", "2i", 0.4574, 0.0663, 0.3332], ["H", "2i", 0.4566, 0.5164, 0.3086], ["H", "2i", 0.4816, 0.1985, 0.7217], ["H", "2i", 0.4737, 0.324, 0.183], ["Ru", "2i", 0.1747, 0.744, 0.3264], ["C", "2i", 0.1818, 0.9432, 0.1754], ["C", "2i", 0.1884, 0.2108, 0.0895], ["C", "2i", 0.1909, 0.1358, 0.9911], ["C", "2i", 0.1971, 0.123, 0.328], ["C", "2i", 0.1946, 0.6192, 0.5383], ["C", "2i", 0.2036, 0.8561, 0.9645], ["C", "2i", 0.2192, 0.7871, 0.5121], ["C", "2i", 0.2824, 0.5219, 0.467], ["C", "2i", 0.3158, 0.5473, 0.8838], ["C", "2i", 0.34, 0.8549, 0.4234], ["C", "2i", 0.3507, 0.0341, 0.394], ["C", "2i", 0.3811, 0.8097, 0.935], ["C", "2i", 0.3968, 0.7034, 0.8376], ["C", "2i", 0.3968, 0.5897, 0.3699], ["C", "2i", 0.4309, 0.7521, 0.352], ["Cl", "2i", 0.0805, 0.5659, 0.2032], ["Cl", "2i", 0.1122, 0.1582, 0.6513]], "relaxed_in": "r²SCAN+rVV10", "starting_structure": "a measured one from the Crystallography Open Database"}, "ground_state": {"method": "r²SCAN+rVV10", "program": "dft", "energy_above_hull_meV_per_atom": 178, "band_gap_eV": 2.5, "magnetic_order": "none"}, "notes_on_the_results": {"notes": ["The gap with spin–orbit coupling is HSE06's, less the 0.01 eV that the coupling takes from the gap in r²SCAN on this structure."]}, "run_times": {"this_property": ["HSE06 single point with band energies (80 atoms, 12 k-points, bands at 7 k-points): 27 s on 32 vCPUs (AMD EPYC).", "r²SCAN single point, 2 runs (80 atoms): 6 s (18 k-points) and 17 s (72 k-points) on 16 vCPUs (AMD EPYC).", "r²SCAN single point with band energies, 3 runs (80 atoms, 18 k-points): from 10 s (bands at 15 k-points) to 22 s (bands at 95 k-points) on 16 vCPUs (AMD EPYC), summing to 48 s.", "r²SCAN+SOC single point with band energies (80 atoms, 18 k-points, with a search for the band edges over many further k-points): 23 s on 16 vCPUs (AMD EPYC).", "Together these used 39 vCPU-minutes.", "Of these, the runs added for a study of the band edges with spin–orbit coupling (methods run: r²SCAN, r²SCAN+SOC) used 25 vCPU-minutes.", "A calculation may also rest on runs that weren't added for it."]}}